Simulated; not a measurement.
{"material": "amorphous SiO₂/largely crystalline HfO₂ with an oxide layer of 75% Sr and 25% Te", "family": "dipole layers between amorphous silica and largely crystalline hafnia", "design": {"dopant": "Te", "codopant": "Sr", "share": 75}, "added_cations_1e14_per_cm2": {"Sr": 5.44, "Te": 1.81}, "method": "Learned potentials made this structure. NEP89 quenched the two films, and PET-MAD relaxed them, and then, with every mass set to 25 u, melted the middle of the stack at 5000 K, held it at 3200 K for 4.5 ps, cooled it to 1400 K in 9 ps and then to 100 K, and relaxed it. r²SCAN at 500 eV (PAW, Γ point, dipole correction) then relaxed it for up to 12 steps, towards 0.12 eV/Å. Atoms tagged 0 stayed where the potentials put them, and those tagged 2 moved as one body. The undoped stacks' and crystalline oxides' values were calculated beforehand in the DFT code, with the same PAW files. A threshold shift is the vacuum step of a blank, which is the same stack with a layer of HfO₂, less this stack's.", "check_against_measurements": "This method missed its check: for six elements, differences between mean shifts were 0.32 V off, where 0.25 was allowed and predicting no change gives 0.44. That supports a large change's direction, and not its size. The other quantities are unchecked. Measured with Sr alone, in other stacks: the most negative of five caps of unknown dose (Kirsch et al., Applied Physics Letters, 2008), whose shifts were 0.25 to 0.6 V in size (Sivasubramani et al., VLSI Symposium 2007). No measured shift was compared for Te.", "limits": "There is no silicon channel, gate metal or fixed charge, and the layer was put at the interface by hand. The potentials have no explicit long-range electrostatics. PET-MAD's energies favour large dipoles more than r²SCAN's do, so it probably exaggerates differences between layers. The slab's free faces can set its gap. The melt's height is fixed by an assumed volume for each oxide, which the added thickness mostly repeats.", "note": "This is one small glass. Its step scatters from glass to glass by 0.6 to 1.2 V, depending on the layer, so only the mean of many is a prediction. A state's shares are as the DFT code divides it among the atoms, and another division would give other shares.", "zero_of_the_shifts": "The blank only adds HfO₂ to HfO₂, which should shift nothing, yet its vacuum step lies 0.26 ± 0.05 V from that of the stack with no layer, for an unknown cause. So the zero of these shifts is unsure by about that much, and those from the blank were mostly more negative than the measured ones.", "threshold_shift_of_all_cells_V": {"mean": -1.175, "standard_error": 0.09, "cells": 128, "mean_from_the_stack_with_no_layer": -0.911}, "r2SCAN": {"vacuum_step_hafnia_less_silica_eV": -0.921, "slab_gap_eV": 3.924, "highest_filled_state_shares": {"O": 0.93, "Si": 0.0, "Hf": 0.04, "Sr": 0.01, "Te": 0.02}, "lowest_empty_state_shares": {"O": 0.42, "Si": 0.0, "Hf": 0.57, "Sr": 0.0, "Te": 0.0}, "threshold_shift_V": -0.87, "largest_force_left_eV_per_angstrom": 0.116, "dopants": {"Sr": {"effective_coordination_number": 5.54, "oxygen_bond_angstrom": 2.557, "share_of_its_oxygens_on_Si": 0.5, "share_of_its_oxygens_on_Hf": 0.57}, "Te": {"effective_coordination_number": 3.13, "oxygen_bond_angstrom": 1.914, "share_of_its_oxygens_on_Si": 0.0, "share_of_its_oxygens_on_Hf": 0.67}}, "Si_O_Si_bridges": 42, "oxygens_on_one_Si": 12, "O_O_bonds": 0}, "structure_from_the_learned_potentials": {"cell_angstrom": [10.5, 10.5, 30.0], "elements": "O O Si O Si O Si O O O O Si O Si O O Si O O O O O O Si O O O O Si O O O Si Si Si O O Si O O Si O Si O O Si Si O O Si O Si Si O Si Si O O O O O O O O O O O Si O O Si Si Hf O O Hf O Hf Hf O O O O O O Hf O Hf O O O O O Hf Hf O Hf Hf O O Hf Hf O O Hf Hf Hf O O Hf O Hf O O O O O O Hf Hf O O O Hf O Hf O O O O O O O O O O O O Hf O O O Hf Hf Sr O O O O Sr O Te Sr O Sr Sr O O O Sr O Te", "tags": "111000110001001010101111110011110111101001001100010100001011100110110101222222112212222211212222122111211211212111222212121211211121111121121121111111111111111111", "positions_angstrom": [[6.999, 2.735, 10.603], [3.728, 5.605, 10.21], [0.776, 6.134, 11.188], [10.055, 2.446, 9.288], [4.059, 4.326, 6.338], [10.076, 6.903, 8.13], [5.031, 6.383, 10.881], [2.854, 2.43, 13.584], [9.13, 8.247, 6.251], [6.52, 6.773, 8.093], [8.006, 0.011, 6.183], [3.235, 1.159, 12.73], [5.602, 4.932, 6.272], [1.937, 6.441, 6.03], [1.32, 7.172, 10.043], [5.473, 0.71, 6.92], [7.539, 1.135, 16.528], [7.048, 4.171, 8.325], [7.383, 1.308, 12.846], [9.766, 10.467, 8.036], [8.684, 0.728, 10.59], [5.512, 7.825, 10.164], [1.672, 0.352, 9.952], [2.814, 1.506, 9.769], [4.877, 3.331, 9.577], [9.874, 6.831, 11.648], [3.003, 5.303, 5.492], [2.064, 6.485, 7.655], [7.989, 1.912, 11.545], [6.011, 1.394, 15.808], [2.403, 3.117, 9.822], [4.865, 6.817, 12.401], [3.913, 1.186, 6.764], [9.178, 8.299, 11.4], [6.363, 3.911, 9.775], [5.469, 6.694, 14.972], [1.828, 6.102, 12.378], [9.46, 9.825, 6.546], [6.26, 5.314, 10.613], [7.665, 1.368, 8.378], [1.809, 9.397, 6.287], [8.146, 8.124, 10.096], [6.841, 5.403, 7.269], [6.835, 9.361, 8.296], [8.356, 8.575, 12.72], [10.428, 3.04, 10.798], [6.793, 7.977, 9.152], [0.389, 10.054, 5.762], [3.007, 0.001, 6.055], [3.596, 9.651, 17.18], [3.948, 2.685, 6.046], [3.547, 4.214, 9.379], [1.074, 7.456, 8.49], [0.328, 6.162, 5.725], [9.141, 1.09, 9.052], [9.542, 6.713, 6.603], [2.076, 10.441, 12.596], [3.537, 4.511, 7.818], [0.643, 1.795, 11.644], [3.733, 1.3, 11.14], [0.447, 4.579, 10.723], [3.166, 1.264, 8.21], [1.465, 8.93, 7.85], [9.125, 3.098, 11.806], [4.524, 0.51, 13.544], [2.218, 7.992, 5.525], [8.63, 0.736, 15.474], [5.034, 0.3, 15.111], [8.254, 5.712, 6.49], [10.423, 9.423, 11.291], [6.946, 0.243, 7.426], [0.958, 0.168, 11.403], [9.7, 8.748, 24.071], [2.696, 2.251, 22.502], [7.945, 4.655, 24.498], [7.948, 0.841, 22.982], [9.694, 2.253, 22.499], [4.447, 0.841, 22.986], [1.948, 3.374, 20.846], [7.981, 3.576, 20.145], [2.696, 7.499, 22.486], [0.948, 9.893, 24.503], [8.117, 0.198, 20.794], [7.951, 9.897, 24.503], [9.698, 4.971, 22.683], [6.198, 8.75, 24.075], [6.196, 10.226, 22.693], [0.949, 6.086, 22.966], [5.45, 6.845, 18.259], [9.939, 9.454, 18.734], [4.444, 9.896, 24.508], [0.974, 1.752, 20.6], [9.703, 7.499, 22.483], [2.698, 3.504, 24.084], [6.197, 3.507, 24.079], [7.946, 2.211, 24.455], [3.874, 5.504, 18.818], [9.696, 3.505, 24.081], [9.699, 10.225, 22.687], [6.071, 4.272, 15.716], [5.738, 7.951, 16.538], [9.418, 5.153, 20.068], [4.449, 2.209, 24.459], [3.566, 3.684, 19.818], [6.41, 10.361, 19.557], [0.948, 0.84, 22.981], [9.468, 9.003, 20.76], [7.746, 7.841, 16.435], [0.948, 7.45, 24.441], [1.349, 8.341, 19.088], [0.948, 4.649, 24.499], [7.446, 4.491, 17.212], [8.27, 5.89, 18.44], [5.265, 9.0, 20.422], [6.198, 4.972, 22.678], [7.95, 7.457, 24.437], [6.193, 2.252, 22.498], [2.7, 4.969, 22.685], [0.579, 5.099, 16.87], [7.948, 6.09, 22.964], [7.669, 8.466, 19.492], [4.449, 4.653, 24.499], [7.814, 6.186, 20.958], [2.697, 8.748, 24.073], [0.83, 5.009, 20.935], [6.008, 3.5, 20.349], [0.943, 2.206, 24.456], [5.773, 4.202, 18.5], [9.097, 4.943, 16.082], [3.656, 0.382, 16.026], [6.2, 7.502, 22.485], [1.058, 3.479, 15.562], [2.359, 9.818, 18.153], [5.593, 1.611, 20.006], [0.904, 9.226, 20.814], [2.609, 4.914, 17.379], [4.451, 7.456, 24.437], [5.13, 9.646, 17.773], [6.151, 7.277, 20.263], [2.698, 10.224, 22.69], [10.396, 4.148, 18.548], [4.885, 5.719, 20.739], [4.448, 6.088, 22.964], [8.987, 7.773, 17.995], [9.081, 6.97, 14.46], [0.868, 5.979, 14.841], [7.653, 5.254, 13.635], [7.483, 0.303, 17.902], [0.327, 7.15, 17.341], [6.301, 9.56, 12.497], [5.77, 9.392, 14.978], [1.573, 4.416, 13.865], [3.076, 7.343, 14.135], [3.275, 4.904, 14.461], [9.557, 1.649, 19.088], [9.036, 2.846, 14.499], [7.999, 2.622, 17.11], [2.696, 6.965, 19.355], [10.05, 7.172, 19.835], [3.634, 3.078, 16.119], [3.609, 8.26, 16.336], [5.839, 5.106, 13.962]]}, "structure_after_r2SCAN": {"cell_angstrom": [10.5, 10.5, 30.0], "elements": "O O Si O Si O Si O O O O Si O Si O O Si O O O O O O Si O O O O Si O O O Si Si Si O O Si O O Si O Si O O Si Si O O Si O Si Si O Si Si O O O O O O O O O O O Si O O Si Si Hf O O Hf O Hf Hf O O O O O O Hf O Hf O O O O O Hf Hf O Hf Hf O O Hf Hf O O Hf Hf Hf O O Hf O Hf O O O O O O Hf Hf O O O Hf O Hf O O O O O O O O O O O O Hf O O O Hf Hf Sr O O O O Sr O Te Sr O Sr Sr O O O Sr O Te", "tags": "111000110001001010101111110011110111101001001100010100001011100110110101222222112212222211212222122111211211212111222212121211211121111121121121111111111111111111", "positions_angstrom": [[7.001, 2.713, 10.58], [3.728, 5.577, 10.204], [0.715, 6.056, 11.157], [10.055, 2.446, 9.288], [4.059, 4.326, 6.338], [10.076, 6.903, 8.13], [5.029, 6.352, 10.886], [2.742, 2.22, 13.605], [9.13, 8.247, 6.251], [6.52, 6.773, 8.093], [8.006, 0.011, 6.183], [3.14, 0.987, 12.71], [5.602, 4.932, 6.272], [1.937, 6.441, 6.03], [1.302, 7.116, 10.039], [5.473, 0.71, 6.92], [7.126, 0.61, 16.532], [7.048, 4.171, 8.325], [7.296, 1.202, 12.788], [9.766, 10.467, 8.036], [8.676, 0.694, 10.57], [5.509, 7.796, 10.169], [1.622, 0.316, 9.895], [2.779, 1.471, 9.767], [4.885, 3.303, 9.558], [9.8, 6.738, 11.579], [3.003, 5.303, 5.492], [2.064, 6.485, 7.655], [7.942, 1.848, 11.522], [5.581, 0.89, 15.903], [2.41, 3.091, 9.829], [4.832, 6.736, 12.415], [3.913, 1.186, 6.764], [9.14, 8.222, 11.409], [6.363, 3.897, 9.771], [5.066, 6.188, 15.078], [1.702, 5.964, 12.387], [9.46, 9.825, 6.546], [6.26, 5.293, 10.605], [7.665, 1.368, 8.378], [1.809, 9.397, 6.287], [8.118, 8.118, 10.104], [6.841, 5.403, 7.269], [6.835, 9.361, 8.296], [8.352, 8.459, 12.76], [10.378, 2.984, 10.827], [6.793, 7.977, 9.152], [0.389, 10.054, 5.762], [3.007, 0.001, 6.055], [3.111, 9.18, 17.162], [3.948, 2.685, 6.046], [3.552, 4.182, 9.379], [1.074, 7.456, 8.49], [0.328, 6.162, 5.725], [9.141, 1.09, 9.052], [9.542, 6.713, 6.603], [1.985, 10.29, 12.52], [3.537, 4.511, 7.818], [0.607, 1.711, 11.614], [3.675, 1.213, 11.142], [0.368, 4.517, 10.68], [3.166, 1.264, 8.21], [1.465, 8.93, 7.85], [9.091, 2.997, 11.858], [4.348, 0.237, 13.552], [2.218, 7.992, 5.525], [8.151, 0.204, 15.414], [4.615, -0.158, 15.137], [8.254, 5.712, 6.49], [10.361, 9.35, 11.238], [6.946, 0.243, 7.426], [0.898, 0.091, 11.336], [9.118, 8.139, 24.082], [2.114, 1.641, 22.513], [7.363, 4.045, 24.509], [7.367, 0.231, 22.994], [9.112, 1.644, 22.51], [3.865, 0.231, 22.997], [1.462, 2.847, 20.872], [7.469, 3.058, 20.066], [2.114, 6.889, 22.497], [0.366, 9.283, 24.514], [7.564, -0.354, 20.812], [7.369, 9.288, 24.515], [9.116, 4.362, 22.694], [5.617, 8.14, 24.086], [5.615, 9.616, 22.705], [0.368, 5.477, 22.977], [4.918, 6.369, 18.295], [9.427, 8.932, 18.768], [3.863, 9.287, 24.52], [0.456, 1.28, 20.535], [9.121, 6.89, 22.494], [2.116, 2.895, 24.095], [5.615, 2.898, 24.09], [7.364, 1.602, 24.466], [3.36, 5.026, 18.836], [9.114, 2.896, 24.092], [9.117, 9.616, 22.698], [5.776, 3.742, 15.582], [5.279, 7.465, 16.59], [8.9, 4.646, 20.038], [3.867, 1.6, 24.47], [3.098, 3.179, 19.862], [5.909, 9.828, 19.515], [0.366, 0.23, 22.992], [8.94, 8.448, 20.78], [7.277, 7.382, 16.412], [0.366, 6.841, 24.453], [0.834, 7.879, 19.082], [0.366, 4.039, 24.51], [7.045, 3.958, 17.171], [7.738, 5.399, 18.408], [4.75, 8.508, 20.417], [5.616, 4.363, 22.689], [7.369, 6.847, 24.448], [5.611, 1.642, 22.51], [2.118, 4.36, 22.696], [0.147, 4.663, 16.852], [7.367, 5.48, 22.975], [7.137, 7.93, 19.488], [3.867, 4.044, 24.511], [7.256, 5.614, 20.957], [2.116, 8.138, 24.085], [0.281, 4.446, 20.943], [5.488, 2.989, 20.261], [0.362, 1.596, 24.467], [5.278, 3.718, 18.417], [8.684, 4.451, 16.052], [3.19, -0.109, 15.974], [5.618, 6.892, 22.496], [0.689, 3.126, 15.427], [1.871, 9.342, 18.136], [5.149, 1.117, 19.879], [0.364, 8.711, 20.844], [2.132, 4.367, 17.416], [3.87, 6.846, 24.448], [4.641, 9.196, 17.775], [5.616, 6.763, 20.3], [2.116, 9.614, 22.701], [9.876, 3.719, 18.484], [4.315, 5.234, 20.754], [3.866, 5.478, 22.976], [8.469, 7.274, 17.999], [8.766, 6.651, 14.453], [0.497, 5.648, 14.836], [7.284, 5.022, 13.608], [7.069, -0.258, 17.884], [-0.175, 6.682, 17.351], [6.259, 9.385, 12.618], [5.267, 8.895, 14.97], [1.305, 4.185, 13.854], [2.93, 7.135, 14.045], [2.953, 4.672, 14.551], [9.008, 1.131, 19.158], [8.781, 2.355, 14.562], [7.616, 2.087, 17.109], [2.133, 6.456, 19.329], [9.528, 6.646, 19.839], [3.317, 2.698, 16.077], [3.149, 7.771, 16.366], [5.509, 4.737, 13.929]]}, "run_times": ["melt and quench of 2 cells with the learned potential PET-MAD, 64 runs (162 atoms): 2,706 to 5,179 s each on 4 vCPUs (AMD EPYC, Intel Xeon).", "r²SCAN relaxation, 128 runs (162 atoms): 121 to 1,333 s each on 16 vCPUs (AMD EPYC, Intel Xeon).", "HSE06 single point, 4 runs (162 atoms): 609 to 1,243 s each on 16 vCPUs (AMD EPYC, Intel Xeon)."]}